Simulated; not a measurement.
{"material": "amorphous Al₀.₉Ba₀.₁O₁.₄₅ on monolayer MoSe₂", "family": "amorphous insulators on monolayer channels", "design": {"channel": "MoSe2", "host": "Al", "guest": "Ba", "share": 0.1, "nitrogen": 0}, "what": "one periodic stack of amorphous Al₀.₉Ba₀.₁O₁.₄₅ and monolayer MoSe₂, with two interfaces", "formula": "Al52Ba6Mo12H8O88Se24", "method": "A stack is periodic, with one perfect trigonal prismatic sheet of 12 formula units between the two faces of a film of the insulator. The film was melted and quenched alone by the learned potential PET-MAD, with every mass set to 25 u, and four hydrogens on each face, which extra anions balance (two H₂O in an oxide). Restraints kept it within 21 Å, the anions apart, and each hydrogen on an anion near its face. That potential, with D3's dispersion, laid the sheet on the film and set the stack's height. Then r²SCAN+rVV10 relaxed its atoms for up to about eight steps at Γ, and r²SCAN at one other k-point lined up the sheet and the film's middle by the potentials at their atoms. The insulator's edges are medians over 6 cells of the glass alone, which PET-MAD quenched and r²SCAN relaxed. They are from PBE0 with 1/ε∞ of exact exchange, in one snapshot of PET-MAD's zero-point and 300 K vibrations. The sheet is cut from the 2H crystal, as r²SCAN+rVV10 relaxes that. Its edges are the free sheet's in HSE06, each moved as spin–orbit coupling moves r²SCAN's. The code is our DFT code, but for the crystal, the spin–orbit shifts and the glass's ε∞, which are VASP's.", "check_against_measurements": {"summary": "This method failed its check, against 20 barriers for holes by photoemission on MoS₂ and WS₂ of one or more layers. A change of insulator was 1.31 eV off (root mean square), where 0.5 was allowed and predicting no change gives 1.28. The values were 1.0 eV off, and the worst, one each of TiO₂ and ZnO, 2.5 eV. Three changes of channel on silica were 0.95 eV off, against 0.57. Six conduction edges by internal photoemission were from 0.4 eV too low to 1.4 eV too high. These figures are from before hydrogen was tethered to the anions in the melt. The channel's gap, which the barrier for electrons subtracts, is unchecked, as are the density, the permittivity and the bonds.", "properties": {}}, "caveats": ["The barriers rest on the dipoles of the film's faces, which the potential and the assumed amount of hydrogen set, and the standard errors leave that out. The potential feels no long-range field, and nothing keeps a film unpolarised. So a stack's barriers are for the film's middle, between faces whose own can differ by 2 eV. An insulator that is grown on a sheet may meet it quite differently, and its screening of the sheet's gap isn't included.", "A stack has a gap if r²SCAN gives it over 0.3 eV at its one k-point. The others are averaged in, and the mean is unsound if they are the majority.", "By our own rule, a cell is partly crystallised if its cations' strongest Bragg peak is over half a perfect crystal's. Glassy ones have 0.15 to 0.4 of it, and some lie between.", "The hybrid's gaps of these glasses can miss those of real films by about 2 eV either way. Silica's is 9.9 eV against a measured 8.9 (Afanas'ev and Stesmans, 2000).", "The quick quench leaves defects in some films, such as molecules of water, or silicon with under four anions."], "this_stack": {"electron_barrier_ev": 2.202, "hole_barrier_ev": 3.183, "r2scan_gap_at_one_k_point_ev": 1.758}, "mean_of_all_stacks": {"electron_barrier_ev": 2.26, "hole_barrier_ev": 3.121, "percent_with_a_gap": 100.0}, "partly_crystallised": false, "strongest_bragg_peak_of_the_cations": 0.208, "closest_pair_across_without_hydrogen": {"atoms": "Se–O", "angstrom": 2.85}, "hydrogens_on_no_anion": 0, "oxygens_with_two_or_more_hydrogens": 2, "quench_ps": 14.4, "structure_from_learned_potential": {"lattice_angstrom": [[11.46, 0.0, 0.0], [-5.73, 9.924, 0.0], [0.0, 0.0, 25.327]], "sites_fractional": [["Mo", 0.1555, 0.672, 0.0618], ["Se", 0.8217, 0.3398, 0.9985], ["Se", 0.822, 0.338, 0.1269], ["Mo", 0.3215, 0.0044, 0.0615], ["Se", 0.9885, 0.6723, 0.9964], ["Se", 0.9891, 0.6718, 0.1276], ["Mo", 0.1551, 0.1714, 0.0621], ["Se", 0.8204, 0.8354, 0.9978], ["Se", 0.8215, 0.8384, 0.1274], ["Mo", 0.3228, 0.5057, 0.062], ["Se", 0.9888, 0.1708, 0.9961], ["Se", 0.9883, 0.1716, 0.1272], ["Mo", 0.4885, 0.8376, 0.0614], ["Se", 0.1558, 0.5053, 0.9963], ["Se", 0.1553, 0.505, 0.1272], ["Mo", 0.4897, 0.3384, 0.0622], ["Se", 0.1541, 0.0047, 0.9964], ["Se", 0.156, 0.0054, 0.127], ["Mo", 0.6536, 0.6712, 0.0622], ["Se", 0.3232, 0.3383, 0.9973], ["Se", 0.3226, 0.3386, 0.1274], ["Mo", 0.8224, 0.0044, 0.0616], ["Se", 0.4883, 0.671, 0.9961], ["Se", 0.4879, 0.6723, 0.1274], ["Mo", 0.6546, 0.1706, 0.0617], ["Se", 0.3215, 0.8383, 0.9963], ["Se", 0.3225, 0.8386, 0.1268], ["Mo", 0.8223, 0.5067, 0.0624], ["Se", 0.4887, 0.1717, 0.9964], ["Se", 0.488, 0.1695, 0.1264], ["Mo", 0.9884, 0.838, 0.0622], ["Se", 0.6557, 0.5054, 0.9966], ["Se", 0.656, 0.507, 0.1269], ["Mo", 0.9898, 0.3381, 0.0619], ["Se", 0.6557, 0.0045, 0.9957], ["Se", 0.6559, 0.0051, 0.1267], ["Al", 0.0791, 0.1416, 0.7485], ["O", 0.8735, 0.023, 0.6111], ["Al", 0.9024, 0.6487, 0.3141], ["O", 0.9109, 0.5468, 0.3646], ["O", 0.6544, 0.0042, 0.6697], ["Al", 0.5747, 0.3471, 0.6681], ["O", 0.1408, 0.9236, 0.8593], ["O", 0.0389, 0.0474, 0.5326], ["O", 0.4001, 0.2613, 0.4102], ["Al", 0.7981, 0.3291, 0.7574], ["O", 0.7782, 0.6302, 0.8603], ["Al", 0.5003, 0.2818, 0.4676], ["O", 0.9903, 0.051, 0.3505], ["Al", 0.7847, 0.6092, 0.5956], ["O", 0.473, 0.4245, 0.4806], ["O", 0.5053, 0.9485, 0.8046], ["O", 0.3548, 0.5083, 0.5586], ["Al", 0.072, 0.9157, 0.6836], ["O", 0.9605, 0.3509, 0.7629], ["O", 0.0107, 0.817, 0.3119], ["Al", 0.7415, 0.8542, 0.5753], ["O", 0.1289, 0.4704, 0.6427], ["O", 0.0157, 0.0382, 0.2488], ["O", 0.4216, 0.2771, 0.6268], ["Al", 0.4892, 0.7281, 0.2891], ["Al", 0.3132, 0.8697, 0.657], ["O", 0.195, 0.7324, 0.6036], ["Al", 0.8115, 0.8594, 0.7387], ["O", 0.2693, 0.3394, 0.8658], ["O", 0.5001, 0.3638, 0.309], ["Al", 0.0668, 0.9871, 0.3078], ["O", 0.822, 0.1938, 0.5068], ["Al", 0.8302, 0.081, 0.6683], ["O", 0.6466, 0.34, 0.22], ["O", 0.5487, 0.8672, 0.2479], ["Al", 0.6523, 0.2224, 0.3724], ["O", 0.3669, 0.977, 0.5963], ["O", 0.5455, 0.9975, 0.4733], ["O", 0.6796, 0.1628, 0.7573], ["Al", 0.5772, 0.9987, 0.7363], ["O", 0.6717, 0.9005, 0.7542], ["O", 0.0802, 0.1321, 0.8176], ["Al", 0.5587, 0.5499, 0.3153], ["O", 0.6245, 0.7697, 0.8514], ["Ba", 0.3779, 0.1049, 0.7807], ["O", 0.4156, 0.7459, 0.3492], ["Al", 0.7389, 0.7869, 0.4748], ["O", 0.8974, 0.7937, 0.6964], ["O", 0.4521, 0.1813, 0.5222], ["Ba", 0.7972, 0.0552, 0.3037], ["Al", 0.2673, 0.8393, 0.5493], ["O", 0.6405, 0.2713, 0.4402], ["Ba", 0.3453, 0.9033, 0.3944], ["O", 0.77, 0.4025, 0.6967], ["O", 0.2869, 0.743, 0.8756], ["O", 0.0949, 0.9855, 0.6199], ["Al", 0.1038, 0.3683, 0.4215], ["O", 0.4597, 0.3282, 0.7199], ["O", 0.4032, 0.5211, 0.6824], ["O", 0.8757, 0.7716, 0.4587], ["Al", 0.0493, 0.8339, 0.4519], ["O", 0.1062, 0.7223, 0.432], ["Al", 0.5457, 0.8623, 0.5022], ["O", 0.6319, 0.7432, 0.3273], ["O", 0.3999, 0.6785, 0.7744], ["Al", 0.058, 0.1208, 0.5966], ["Al", 0.3284, 0.6185, 0.7073], ["O", 0.7314, 0.1347, 0.3931], ["O", 0.8846, 0.8651, 0.8004], ["O", 0.3552, 0.7603, 0.5117], ["Ba", 0.1236, 0.4639, 0.8452], ["O", 0.5936, 0.888, 0.5699], ["Al", 0.0283, 0.8999, 0.5591], ["O", 0.7725, 0.3991, 0.8146], ["Al", 0.368, 0.4045, 0.4228], ["Al", 0.0211, 0.9712, 0.846], ["Al", 0.5259, 0.7087, 0.3842], ["Al", 0.9306, 0.1124, 0.506], ["Al", 0.0967, 0.1204, 0.4045], ["O", 0.5924, 0.7863, 0.4442], ["O", 0.6198, 0.2438, 0.625], ["O", 0.4254, 0.9816, 0.7059], ["O", 0.9149, 0.0429, 0.7185], ["Al", 0.7797, 0.7782, 0.8601], ["Al", 0.5841, 0.6187, 0.6819], ["O", 0.224, 0.8009, 0.79], ["Al", 0.325, 0.3221, 0.6771], ["Al", 0.6923, 0.1478, 0.4601], ["O", 0.644, 0.4917, 0.5637], ["Al", 0.866, 0.5724, 0.8256], ["O", 0.2693, 0.4879, 0.4539], ["O", 0.9553, 0.5521, 0.2709], ["O", 0.8633, 0.303, 0.8775], ["Al", 0.8507, 0.6082, 0.6953], ["O", 0.8579, 0.7801, 0.5759], ["O", 0.395, 0.7611, 0.6646], ["O", 0.4845, 0.5372, 0.3817], ["O", 0.6259, 0.6989, 0.5291], ["Al", 0.4575, 0.1642, 0.5885], ["O", 0.0178, 0.6192, 0.8571], ["Al", 0.0577, 0.3809, 0.7053], ["Al", 0.1564, 0.7797, 0.858], ["O", 0.8986, 0.4096, 0.5822], ["O", 0.1606, 0.0581, 0.724], ["Al", 0.5744, 0.7437, 0.7867], ["Al", 0.1842, 0.401, 0.5894], ["Ba", 0.7561, 0.0489, 0.8453], ["Al", 0.3952, 0.2089, 0.3435], ["O", 0.1662, 0.3098, 0.7232], ["Al", 0.06, 0.5631, 0.6045], ["O", 0.4384, 0.5614, 0.2718], ["Ba", 0.1895, 0.3237, 0.2802], ["O", 0.0739, 0.4602, 0.3692], ["O", 0.999, 0.429, 0.4612], ["O", 0.652, 0.6789, 0.7444], ["O", 0.0176, 0.1899, 0.447], ["Al", 0.6592, 0.3923, 0.2843], ["O", 0.7459, 0.327, 0.3201], ["Al", 0.7937, 0.3183, 0.6367], ["O", 0.7887, 0.9416, 0.508], ["O", 0.1322, 0.5129, 0.5471], ["Al", 0.9586, 0.3578, 0.5261], ["O", 0.9385, 0.6225, 0.7553], ["O", 0.7256, 0.5687, 0.2985], ["O", 0.1527, 0.8173, 0.6908], ["Al", 0.3669, 0.7945, 0.8148], ["O", 0.8941, 0.9298, 0.8936], ["Al", 0.5199, 0.5217, 0.538], ["Al", 0.9371, 0.4178, 0.3179], ["O", 0.6828, 0.5456, 0.6622], ["O", 0.2073, 0.3037, 0.3879], ["Al", 0.2858, 0.5802, 0.5117], ["O", 0.8939, 0.256, 0.666], ["Al", 0.114, 0.6975, 0.7422], ["O", 0.1343, 0.9961, 0.4258], ["O", 0.6421, 0.7598, 0.6395], ["O", 0.9239, 0.6087, 0.6309], ["O", 0.4905, 0.1287, 0.3471], ["O", 0.2385, 0.1104, 0.316], ["Al", 0.5557, 0.8532, 0.6358], ["O", 0.0391, 0.2626, 0.5542], ["O", 0.9639, 0.3025, 0.2836], ["O", 0.192, 0.2699, 0.6259], ["Al", 0.0219, 0.5543, 0.4127], ["O", 0.1276, 0.8519, 0.5216], ["O", 0.1635, 0.575, 0.7289], ["H", 0.9587, 0.547, 0.2332], ["H", 0.0163, 0.9985, 0.2155], ["H", 0.5722, 0.3382, 0.2021], ["H", 0.5005, 0.8766, 0.2189], ["H", 0.2897, 0.3212, 0.9007], ["H", 0.8166, 0.346, 0.8514], ["H", 0.1993, 0.2517, 0.8498], ["H", 0.8487, 0.3231, 0.9133]]}, "structure_after_r2scan": {"lattice_angstrom": [[11.46, 0.0, 0.0], [-5.73, 9.924, 0.0], [0.0, 0.0, 25.327]], "sites_fractional": [["Mo", 0.0761, 0.6439, 0.0569], ["Se", 0.7426, 0.3112, 0.9913], ["Se", 0.7464, 0.3098, 0.1213], ["Mo", 0.244, 0.9774, 0.0576], ["Se", 0.9101, 0.6441, 0.9908], ["Se", 0.9097, 0.6428, 0.123], ["Mo", 0.0762, 0.1423, 0.0569], ["Se", 0.7419, 0.8071, 0.9917], ["Se", 0.743, 0.8103, 0.1227], ["Mo", 0.2446, 0.478, 0.057], ["Se", 0.9108, 0.1415, 0.9904], ["Se", 0.9093, 0.143, 0.1221], ["Mo", 0.4094, 0.8092, 0.0561], ["Se", 0.0791, 0.4789, 0.991], ["Se", 0.076, 0.476, 0.1221], ["Mo", 0.4113, 0.3104, 0.0573], ["Se", 0.0775, 0.9759, 0.9917], ["Se", 0.0763, 0.976, 0.1224], ["Mo", 0.5753, 0.6428, 0.0574], ["Se", 0.2439, 0.3099, 0.9919], ["Se", 0.2435, 0.3101, 0.1226], ["Mo", 0.7435, 0.976, 0.0563], ["Se", 0.4105, 0.6433, 0.9906], ["Se", 0.4096, 0.6443, 0.1229], ["Mo", 0.5772, 0.1436, 0.0562], ["Se", 0.2419, 0.8113, 0.9915], ["Se", 0.2437, 0.8095, 0.1226], ["Mo", 0.7441, 0.4776, 0.0569], ["Se", 0.4093, 0.1434, 0.9912], ["Se", 0.4121, 0.1439, 0.1227], ["Mo", 0.9098, 0.8094, 0.057], ["Se", 0.5768, 0.4773, 0.9913], ["Se", 0.5778, 0.4777, 0.1227], ["Mo", 0.9111, 0.3093, 0.0556], ["Se", 0.5765, 0.9761, 0.9903], ["Se", 0.5768, 0.9769, 0.1213], ["Al", 0.0961, 0.1469, 0.7513], ["O", 0.8921, 0.0303, 0.6128], ["Al", 0.916, 0.6536, 0.3135], ["O", 0.9276, 0.5532, 0.3644], ["O", 0.673, 0.0106, 0.6712], ["Al", 0.5925, 0.3527, 0.67], ["O", 0.1588, 0.9302, 0.8619], ["O", 0.0584, 0.0547, 0.5346], ["O", 0.4158, 0.2673, 0.4117], ["Al", 0.819, 0.335, 0.7594], ["O", 0.7946, 0.6325, 0.862], ["Al", 0.5177, 0.2893, 0.4687], ["O", 0.0078, 0.0596, 0.3519], ["Al", 0.804, 0.6157, 0.5973], ["O", 0.4921, 0.4327, 0.4815], ["O", 0.5241, 0.9565, 0.8059], ["O", 0.3738, 0.5148, 0.5596], ["Al", 0.0902, 0.9217, 0.6856], ["O", 0.982, 0.3577, 0.7649], ["O", 0.0202, 0.8228, 0.3105], ["Al", 0.7612, 0.8616, 0.5768], ["O", 0.1493, 0.4774, 0.6447], ["O", 0.0326, 0.0506, 0.25], ["O", 0.4399, 0.2833, 0.6286], ["Al", 0.5077, 0.7357, 0.2897], ["Al", 0.3317, 0.8771, 0.6582], ["O", 0.2136, 0.7397, 0.6048], ["Al", 0.8294, 0.8646, 0.7405], ["O", 0.3092, 0.3535, 0.8541], ["O", 0.5121, 0.3686, 0.3106], ["Al", 0.0813, 0.9943, 0.3084], ["O", 0.8416, 0.2015, 0.5078], ["Al", 0.8488, 0.0878, 0.6702], ["O", 0.6393, 0.3346, 0.2197], ["O", 0.5695, 0.8744, 0.2482], ["Al", 0.6693, 0.2305, 0.3729], ["O", 0.3861, 0.9847, 0.5977], ["O", 0.5671, 0.0057, 0.4744], ["O", 0.7034, 0.1682, 0.7588], ["Al", 0.5961, 0.0054, 0.7376], ["O", 0.6886, 0.9042, 0.7556], ["O", 0.0951, 0.1379, 0.8206], ["Al", 0.5745, 0.5559, 0.3157], ["O", 0.6404, 0.7723, 0.8527], ["Ba", 0.3949, 0.1105, 0.7825], ["O", 0.4359, 0.755, 0.3503], ["Al", 0.7578, 0.7942, 0.476], ["O", 0.9157, 0.7993, 0.6985], ["O", 0.4705, 0.1895, 0.5236], ["Ba", 0.8151, 0.0629, 0.3035], ["Al", 0.2867, 0.8472, 0.5508], ["O", 0.6579, 0.2791, 0.441], ["Ba", 0.3668, 0.9098, 0.3979], ["O", 0.7904, 0.4092, 0.6989], ["O", 0.3085, 0.7528, 0.8773], ["O", 0.1132, 0.9921, 0.6221], ["Al", 0.1213, 0.3747, 0.4226], ["O", 0.4775, 0.3334, 0.7218], ["O", 0.4219, 0.5276, 0.684], ["O", 0.8939, 0.7778, 0.4599], ["Al", 0.0673, 0.8404, 0.4527], ["O", 0.1231, 0.7284, 0.4322], ["Al", 0.5664, 0.8704, 0.5036], ["O", 0.6499, 0.7489, 0.3276], ["O", 0.4178, 0.686, 0.7753], ["Al", 0.0771, 0.1281, 0.5984], ["Al", 0.346, 0.6248, 0.7081], ["O", 0.7523, 0.1467, 0.3937], ["O", 0.9009, 0.8707, 0.8028], ["O", 0.3743, 0.768, 0.5129], ["Ba", 0.1484, 0.4719, 0.846], ["O", 0.6131, 0.8953, 0.5714], ["Al", 0.0482, 0.9072, 0.5609], ["O", 0.7936, 0.4041, 0.8167], ["Al", 0.386, 0.4122, 0.424], ["Al", 0.0372, 0.9762, 0.8488], ["Al", 0.546, 0.7167, 0.3849], ["Al", 0.9502, 0.1198, 0.5076], ["Al", 0.1157, 0.1276, 0.4056], ["O", 0.6125, 0.7948, 0.445], ["O", 0.6391, 0.2514, 0.6267], ["O", 0.4439, 0.988, 0.7076], ["O", 0.9322, 0.0491, 0.7209], ["Al", 0.7951, 0.7802, 0.862], ["Al", 0.603, 0.6249, 0.6832], ["O", 0.2421, 0.8078, 0.7919], ["Al", 0.3435, 0.3295, 0.6791], ["Al", 0.7123, 0.157, 0.4608], ["O", 0.6631, 0.4991, 0.5653], ["Al", 0.8853, 0.5772, 0.8278], ["O", 0.2871, 0.4947, 0.4549], ["O", 0.9723, 0.5593, 0.2708], ["O", 0.8894, 0.3114, 0.8798], ["Al", 0.869, 0.6137, 0.6973], ["O", 0.8772, 0.7869, 0.5775], ["O", 0.4133, 0.7678, 0.6657], ["O", 0.503, 0.5448, 0.3828], ["O", 0.6448, 0.7067, 0.5303], ["Al", 0.4771, 0.1721, 0.5898], ["O", 0.038, 0.6256, 0.859], ["Al", 0.0771, 0.3861, 0.7069], ["Al", 0.1759, 0.7869, 0.8601], ["O", 0.918, 0.4165, 0.5838], ["O", 0.1764, 0.0618, 0.7272], ["Al", 0.5913, 0.7465, 0.7879], ["Al", 0.2037, 0.4081, 0.5908], ["Ba", 0.772, 0.0532, 0.8465], ["Al", 0.4094, 0.2133, 0.3452], ["O", 0.185, 0.3143, 0.7249], ["Al", 0.0799, 0.5702, 0.6061], ["O", 0.4544, 0.5682, 0.2726], ["Ba", 0.205, 0.332, 0.2826], ["O", 0.087, 0.4626, 0.3698], ["O", 0.0179, 0.4377, 0.4625], ["O", 0.6706, 0.6834, 0.7458], ["O", 0.0375, 0.1973, 0.4486], ["Al", 0.668, 0.3945, 0.2836], ["O", 0.7593, 0.3335, 0.3193], ["Al", 0.8132, 0.3258, 0.6385], ["O", 0.8086, 0.9488, 0.5095], ["O", 0.1518, 0.5193, 0.5487], ["Al", 0.9779, 0.3651, 0.5274], ["O", 0.9574, 0.6295, 0.7574], ["O", 0.7392, 0.5714, 0.2974], ["O", 0.1718, 0.8241, 0.6926], ["Al", 0.3865, 0.8025, 0.816], ["O", 0.9087, 0.9295, 0.8967], ["Al", 0.5395, 0.5293, 0.5391], ["Al", 0.9509, 0.424, 0.3181], ["O", 0.7011, 0.5508, 0.664], ["O", 0.2255, 0.3114, 0.3887], ["Al", 0.3049, 0.5875, 0.5128], ["O", 0.9136, 0.2633, 0.668], ["Al", 0.1327, 0.7045, 0.7439], ["O", 0.1525, 0.0028, 0.4269], ["O", 0.6615, 0.7669, 0.6412], ["O", 0.943, 0.6151, 0.633], ["O", 0.5062, 0.1345, 0.3488], ["O", 0.2535, 0.1157, 0.317], ["Al", 0.5746, 0.86, 0.6372], ["O", 0.0579, 0.2695, 0.5558], ["O", 0.9779, 0.3096, 0.2831], ["O", 0.2113, 0.2771, 0.6275], ["Al", 0.0381, 0.5599, 0.413], ["O", 0.1465, 0.8588, 0.5227], ["O", 0.182, 0.5821, 0.7308], ["H", 0.9794, 0.5543, 0.2332], ["H", 0.0325, 0.0118, 0.2163], ["H", 0.5498, 0.3081, 0.2078], ["H", 0.5186, 0.8972, 0.2247], ["H", 0.3469, 0.3459, 0.8871], ["H", 0.842, 0.3521, 0.8541], ["H", 0.2304, 0.2625, 0.8456], ["H", 0.8716, 0.3299, 0.9151]]}, "definitions": "The barrier for holes is the channel's valence edge less the insulator's, and that for electrons is the insulator's conduction edge less the channel's. By our own rule, the glass's valence edge passes over one filled level for every 20 anions, which in oxides usually puts it 0.2 to 0.7 eV under the highest, and with nitrogen can put it further. Its conduction edge passes over up to as many empty levels that are spread over fewer than ten atoms.", "run_times": ["r²SCAN and HSE06 on the channel in our DFT code, 2 runs (3 to 12 atoms): 10 to 58 s each on 16 vCPUs (AMD EPYC).", "melt, quench and vibrations of the glass with PET-MAD, 6 runs (120 atoms): 1,122 to 2,583 s each on 4 vCPUs (AMD EPYC, Intel Xeon).", "r²SCAN relaxation of the glass in our DFT code, 6 runs (120 atoms): 113 to 193 s each on 16 vCPUs (AMD EPYC, Intel Xeon).", "levels of the glass in our DFT code, once with HSE06 and twice with dielectric-dependent PBE0, 6 runs (120 atoms): 149 to 321 s each on 16 vCPUs (AMD EPYC, Intel Xeon).", "melt and quench of the film with PET-MAD, 16 runs (154 atoms): 941 to 3,355 s each on 4 vCPUs (AMD EPYC, Intel Xeon).", "relaxation of the sheet on the film with PET-MAD and D3, 16 runs (190 atoms): 416 to 954 s each on 4 vCPUs (AMD EPYC, Intel Xeon).", "r²SCAN+rVV10 relaxation of the stack in our DFT code, 16 runs (190 atoms): 68 to 245 s each on 16 vCPUs (AMD EPYC, Intel Xeon)."]}